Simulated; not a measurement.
{"formula": "Mg3V2O8", "space_group": "R-3m", "property": "point defect", "of": {"defect": "F on O's site", "site": ["O", "18h", 0.154, 0.846, 0.5824]}, "method": {"name": "r²SCAN supercell at one k-point, searched from several starting structures in PBEsol, corrected for its size, and set against HSE06's band edges", "program": "VASP 6.6.1, with our DFT code for the band edges and the permittivity, and pydefect 0.10.1 for the correction"}, "notes": ["Charges from +1 to −1 were calculated, in a supercell of 78 atoms whose images lie 9.8 Å apart. There, at one mean-value k-point, away from Γ, VASP relaxed eleven defect structures with PBEsol, and then, with r²SCAN, the best at each charge that the defect held. A relaxation stops, often at its first step in the second functional, once it is predicted to gain under 4 meV more in the first or 8 meV in the second, and that gain is counted. One that runs out of steps may have up to 50 meV left. The size correction (after Kumagai and Oba) uses a static permittivity of 8.4 to 9.3 by axis. Of two sites it is on the one that is lowest at a charge of +1, by 0.46 eV in PBEsol. Its other charges were started only there, and on another site its levels may differ.", "Only the nearest neighbours are listed, so longer bonds may be left out. In such a compound of V, HSE06's gap may be too wide as well as too narrow, and the levels' depths err with it. The edges' error also passes into the formation energies of charged states, and of those with a shallow or localised carrier.", "The remaining notes are on the crystal's structure and ground state.", "In our tests on thirteen oxides of pentavalent V, the gap in r²SCAN was from 13% narrower than the measured one to 30% wider, and more often wider."], "caution": "Some of these results are doubtful; see the notes after them.", "values": {"host_band_gap_eV": 4.98, "stable_charges": [1, 0], "transition_levels": [{"charges": "+1/0", "above_valence_band_eV": 3.06, "below_conduction_band_eV": 1.92}], "formation_energy_with_fermi_level_at_valence_band_top_eV": {"+1": -2.0, "0": 1.06}, "formation_energy_with_fermi_level_in_mid_gap_eV": 0.49, "growth_for_these_energies": {"favours_the_defect": "most", "chemical_potentials_from_elements_at_0_K_eV": {"F": -3.96, "O": -2.46}, "in_equilibrium_with": ["solid MgF₂ from the Materials Project", "solid MgVO₃ from the Materials Project"]}, "unpaired_electrons": {"+1": 0, "0": 1}, "capture_of_a_carrier": {"charge_before": 0, "captures": "hole", "zero_phonon_line_eV": 3.06, "relaxation_energy_eV": 1.16, "mean_phonon_energy_meV": 74, "huang_rhys_factor": 15.6, "classical_barrier_to_nonradiative_capture_eV": 0.77, "emission_peak_if_radiative_eV": 1.9, "emission_width_at_300_K_eV": 0.73}}, "structure": {"cell": {"a": 5.992, "c": 13.728}, "sites": [["Mg", "9d", 0.5, 0, 0.5], ["V", "6c", 0, 0, 0.3759], ["O", "6c", 0, 0, 0.2445], ["O", "18h", 0.154, 0.846, 0.5824]], "relaxed_in": "r²SCAN", "starting_structure": "a calculated one from the Materials Project"}, "ground_state": {"method": "r²SCAN", "program": "our DFT code", "energy_above_hull_meV_per_atom": 19, "magnetic_order": "none"}, "notes_on_the_results": {"notes": ["Aligned by the mean electrostatic potential, HSE06's valence-band top lies 0.74 eV below r²SCAN's, and its conduction-band bottom 0.54 eV above r²SCAN's, whose gap is 3.69 eV with the supercell's settings. Unless it is said below, a deep level stays put while those edges move, so its depth changes by that edge's shift.", "At a charge of +1, it has 1 V at 1.85 Å and 2 Mg at 2.20 Å, where O had 1 V at 1.70 Å and 2 Mg at 2.13 Å. At a charge of 0, with one unpaired electron and 88% of the atoms' spin on one V, it has 1 V at 1.96 Å and 2 Mg at 2.13 Å, where O had 1 V at 1.70 Å and 2 Mg at 2.13 Å.", "At a charge of 0 the defect can capture a hole from the valence-band top, which frees 3.06 eV. The atoms then move, by 1.7 amu^½ Å in mass-weighted distance, and give 1.16 eV to phonons, so the emission peaks at 1.90 eV. Of that relaxation, 0.34 eV is the correction for the cell's size, mostly for the ions' polarisation beyond it. The motion and its forces are only those within the cell. By the forces that set off that motion, the phonons' mean energy is 74 meV, and so the Huang–Rhys factor is 16. That makes the band 0.69 eV wide at half its height in the cold, and 0.73 eV at 300 K. The two states' parabolas cross 0.77 eV up, which is the classical barrier to capture without light. Any error in HSE06's gap passes into these energies. Stiff modes rule the phonons' mean energy, so the Huang–Rhys factor is a lower bound. The hole is taken from its band's edge, though by this method it first traps itself in this crystal, by 0.52 eV, which would lower the zero-phonon line by as much. In our tests in GaN, this method's emission peaks were 0.15 to 0.9 eV too low.", "At a charge of −1 the extra electrons spread widely from each of the search's usual starting structures that settled in PBEsol, whose conduction band lies too low. A DX centre isn't ruled out.", "With the Fermi level at the valence-band top, the formation energy is 7.27 eV at a charge of −1. By these runs that charge is never stable, and in a larger cell the defect may not keep it.", "F₂ and O₂ are taken as no richer than at 1000 K and 1 bar, and all else is at 0 K. With the Fermi level less than 2.00 eV above the valence-band top its energy is below zero, so it would form until it had pushed the Fermi level back.", "The remaining notes are on the crystal's structure and ground state.", "The crystal lies 19 meV per atom above another structure of this formula, one from the Materials Project in space group Cmce."], "on_the_method": {"known_error": "Twenty donors' levels were 0.15 eV from measured ones on average, but the seven deeper than 0.1 eV were 0.4 off and the worst 1.4; formation energies were 0.5 eV off for Schottky and Frenkel pairs, nearly all in halides, and a like calculation of neutral oxygen vacancies was 0.8 eV off."}}, "run_times": {"this_property": ["Our DFT code, r²SCAN single point (13 atoms, 4×4×4 k-mesh): 5 s on 4 vCPUs (AMD EPYC).", "Our DFT code, HSE06 single point with band energies (13 atoms, 50 k-points, bands at 4 k-points): 32 s on 16 vCPUs (AMD EPYC).", "Our DFT code, r²SCAN single point with band energies (13 atoms, 5×5×5 k-mesh, bands at 4 k-points): 6 s on 4 vCPUs (AMD EPYC).", "Our DFT code, r²SCAN DFPT Γ-point phonons, permittivity and Born charges with their ground state (13 atoms, 4×4×4 k-mesh, further k-points of its own for the field's response): 18 s on 16 vCPUs (AMD EPYC).", "pydefect, finite-size charge corrections, 13 runs: 2 to 3 s each on 4 vCPUs, summing to 29 s.", "Its runs, timed or not, include those on the perfect crystal, and any on an element, but not those behind its hull of competing phases."]}}